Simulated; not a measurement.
{"formula": "K2UHfN4", "space_group": "P2/m", "property": "Bader charges", "method": {"name": "r²SCAN, with Bader's analysis of the density", "program": "our DFT code", "known_error": "In our tests on over 100 crystals, our DFT code's and VASP's mean charges of an element differed by 0.01 e in the median, and by about 0.3 e at most, in perchlorates, where our DFT code's match a calculation with all the electrons."}, "notes": ["Sites are numbered by element in the order of the structure's list, and are given only where an element's atoms differ by 0.05 e or more.", "A Bader charge is not an oxidation state: in a salt it's usually smaller, and in an alloy it also counts how the atoms share the space.", "Our own script averages the atoms' charges, and gives any maximum of the density on a bond between two like atoms of a non-metal or metalloid to those atoms.", "The values leave out spin–orbit coupling.", "The remaining notes are on the crystal's structure and ground state.", "In our tests against measurement, r²SCAN bound U₂N₃ too strongly, by 0.12 to 0.15 eV per atom, though it had UN's formation energy right.", "The gap in r²SCAN is typically 20 to 30% too narrow, by our tests.", "With spin–orbit coupling a gap in r²SCAN is usually too narrow, so it needn't be nearer the real one than the gap without."], "values": {"mean_charges_e": {"K": 0.78, "U": 2.49, "Hf": 2.4, "N": -1.61}, "charges_of_unlike_sites_e": {"N1": -1.58, "N2": -1.65}, "mean_basin_volumes_Å3": {"K": 18.5, "U": 15.4, "Hf": 11.4, "N": 15.7}}, "structure": {"cell": {"a": 5.757, "b": 3.447, "c": 6.657, "beta": 106.7}, "sites": [["K", "1a", 0, 0, 0], ["K", "1e", 0.5, 0.5, 0], ["U", "1f", 0, 0.5, 0.5], ["Hf", "1g", 0.5, 0, 0.5], ["N", "2m", 0.2195, 0, 0.6654], ["N", "2n", 0.2695, 0.5, 0.3358]], "relaxed_in": "r²SCAN", "starting_structure": "a calculated one from the Alexandria database"}, "ground_state": {"method": "r²SCAN", "program": "our DFT code", "energy_above_hull_meV_per_atom": 0, "magnetic_order": "none"}, "run_times": {"this_property": ["Our DFT code, r²SCAN single point with Bader charges (8 atoms, 288 k-points): 24 s on 4 vCPUs (Intel Xeon)."]}}